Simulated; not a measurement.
{"formula": "BiCrPaO6", "space_group": "P-31c", "property": "band gap", "method": {"name": "HSE06, without phonons or spin–orbit coupling, but for the values that name the coupling", "program": "dft", "known_error": "In our tests on 44 magnetic insulators of 3d metals, HSE06 missed the measured gap, mostly an edge of absorption, by 0.7 eV on average, and was usually too wide."}, "notes": ["HSE06 can hold up moments and open a false gap in a compound that is really a metal, as many with one d electron or a mixed valence are.", "That is with the moments along c, and is only an estimate, since a magnet's band edges may be other states in the two methods.", "The remaining notes are on the crystal's structure and ground state.", "Few compounds of Pa have been made, so a missing competing phase is likelier than usual.", "r²SCAN can choose the wrong magnetic order, or give one to a crystal that really has none."], "caution": "The crystal's structure or ground state is in some doubt; see the notes after the results.", "structure": {"cell": {"a": 5.447, "c": 9.673}, "sites": [["Bi", "2b", 0, 0, 0], ["Cr", "2c", "1/3", "2/3", 0.25], ["Pa", "2d", "2/3", "1/3", 0.25], ["O", "12i", 0.0336, 0.3766, 0.1397]], "relaxed_in": "r²SCAN", "starting_structure": "a calculated one from the Alexandria database"}, "values": {"band_gap_eV": 1.59, "gap_type": "indirect", "valence_top_at": "Γ", "conduction_bottom_at": "M", "least_direct_gap_eV": 1.69, "least_direct_gap_at": "Γ", "band_gap_with_spin_orbit_eV": 1.54}, "ground_state": {"method": "r²SCAN", "program": "dft", "energy_above_hull_meV_per_atom": 151, "band_gap_eV": 0.55, "band_gap_with_spin_orbit_eV": 0.5, "magnetic_order": "antiferromagnetic", "kind_of_order_is_decided_in_this_method": false}, "notes_on_the_results": {"notes": ["The gap with spin–orbit coupling is HSE06's, less the 0.05 eV that the coupling takes from the gap in r²SCAN on this structure.", "The coupling changes the ground state's gap by at most a third, and on average narrows its direct gaps by under a third of the least one, so the bands are taken not to be inverted by it.", "The remaining notes are on the crystal's structure and ground state.", "The magnetic order is undecided, since the lowest states are too close to rank with confidence.", "The gap depends on the order: in r²SCAN and on the same k-points, another state, with a net moment of 2.0 μB per formula unit, has a gap that is 0.36 eV narrower.", "A distortion to a lower symmetry strains the crystal by up to 1.4% and shifts atoms by up to 0.03 Å, which is averaged out in the structure that is given."]}, "run_times": {"this_property": ["HSE06 single point with band energies (18 atoms, 32 k-points, bands at 7 k-points, spin-polarised): 8.7 min on 16 vCPUs (Intel Xeon)."]}}